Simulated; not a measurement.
{"formula": "AgPaVS4", "space_group": "Imma", "property": "band gap", "method": {"name": "HSE06, without phonons or spin–orbit coupling, but for the values that name the coupling", "program": "dft", "known_error": "In our tests on 44 magnetic insulators of 3d metals, HSE06 missed the measured gap, mostly an edge of absorption, by 0.7 eV on average, and was usually too wide."}, "notes": ["Whether the gap is direct is judged in the zone of the magnetic cell, which is 4 times as large as the crystal's primitive cell and folds its bands.", "HSE06 can open a false gap in a magnetic chalcogenide, pnictide or intermetallic compound of V, Cr, Fe, Co or Ni that is really a metal, or make a real gap far too wide: in one of our tests three times the measured one.", "That is with the moments along c, and is only an estimate, since a magnet's band edges may be other states in the two methods.", "The remaining notes are on the crystal's structure and ground state.", "Few compounds of Pa have been made, so a missing competing phase is likelier than usual.", "r²SCAN can choose the wrong magnetic order, or give one to a crystal that really has none."], "caution": "The crystal's structure or ground state is in some doubt; see the notes after the results.", "structure": {"cell": {"a": 7.444, "b": 8.148, "c": 10.048}, "sites": [["Ag", "4e", 0, 0.25, 0.6743], ["Pa", "4a", 0, 0, 0], ["V", "4c", 0.25, 0.25, 0.25], ["S", "8h", 0, 0.044, 0.2586], ["S", "8i", 0.2355, 0.25, 0.0009]], "relaxed_in": "r²SCAN", "starting_structure": "a calculated one from the Alexandria database"}, "values": {"band_gap_eV": 1.53, "gap_type": "indirect", "least_direct_gap_eV": 1.58, "band_gap_with_spin_orbit_eV": 1.4}, "ground_state": {"method": "r²SCAN", "program": "dft", "energy_above_hull_meV_per_atom": 0, "band_gap_eV": 0.53, "band_gap_with_spin_orbit_eV": 0.41, "magnetic_order": "antiferromagnetic"}, "notes_on_the_results": {"notes": ["The gap with spin–orbit coupling is HSE06's, less the 0.13 eV that the coupling takes from the gap in r²SCAN on this structure.", "The coupling changes the ground state's gap by at most a third, and on average narrows its direct gaps by under a third of the least one, so the bands are taken not to be inverted by it.", "The remaining notes are on the crystal's structure and ground state.", "In its magnetic order, a distortion shifts atoms by up to 0.03 Å, which is averaged out in the structure that is given.", "The ground state's band edges weren't searched for again with spin–orbit coupling, so its gap with that may be too wide."]}, "run_times": {"this_property": ["HSE06 single point with band energies (56 atoms, 4 k-points, bands at 1 k-point, spin-polarised): 26 min on 32 vCPUs (Intel Xeon)."]}}